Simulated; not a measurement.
{"title": "the dangling bond of (*Ge)(*GeH)₂Ge• taking Cl from BCl₃, on Ge(110), with one H on each top Ge atom", "sort": "a dangling bond's halogenation", "process": "chemical etching, by neutral molecules or atoms in a vacuum, with no ions, light or solvent", "equation": "(*Ge)(*GeH)₂Ge• + BCl₃(g) → (*Ge)(*GeH)₂GeCl + BCl₂(g)", "notation": "A star marks an atom that is bound to the rest of the solid, a dot a dangling bond, and (g) one molecule or atom in the gas.", "surface": "Ge(110), with one H on each top Ge atom. On the reacting Ge atom, H was taken off, which leaves a dangling bond.", "molecules": ["BCl₃, boron trichloride"], "series": [{"series": "A dangling bond takes a halogen from a molecule (the surface: Ge(110), with one H on each top Ge atom; the site: 1; the atom's end groups: none; the atom's bonds to the solid: 3)", "what_changes": "the etchant", "here": "BCl₃"}, {"series": "A dangling bond takes a halogen from a molecule (the etchant: BCl₃; the atom's end groups: none; the atom's bonds to the solid: 3)", "what_changes": "the surface and its site", "here": "Ge(110), with one H on each top Ge atom; site 1; (*Ge)(*GeH)₂Ge"}], "method": {"slab": "The slab was cut from the bulk crystal, with 5 atomic layers and an H-capped back. The lowest layer and its H are held. For this record DFT relaxed all but the 24 held atoms of the slab's 83 (Ge₆₀H₂₃), in a periodic cell of 12.00 by 11.31 Å at 90° (1.36 nm²) that is 27.5 Å high. The cell's sides and the held atoms' places were set beforehand, with our DFT code, another plane-wave PAW code.", "dft": "Plane-wave PAW DFT in VASP 6.6.1, with a cutoff of 500 eV, a 2×2 mesh of k-points shifted from Γ by 0.5 and 0.5 of a step, Gaussian smearing of 0.01 eV and a dipole correction. Each gas is one molecule in a box, at the same cutoff. The PAW datasets are VASP's B_GW, Cl_h, Ge_GW, Ge_d and H_GW, whose projectors are applied in real space on slabs. Of an element's two, the one with the d shell as valence is for its atoms in the bonds that the search named, those that leave, those bound to N, O or F before the step, and a gas's. Structures were converged on r²SCAN+rVV10's own forces, to 0.045 eV/Å unless a doubt says otherwise, by our optimiser, in which a learned potential only chooses the next point. Each energy is then a single point from a fresh start, with its total moment held at a whole number. Where a closed shell on a slab had orbitals that polarise easily, or a narrow gap, a start with opposed moments was tried too, and a triplet if that won, if the gap was narrow or, in r²SCAN+rVV10, if one atom had filled and empty levels close together. A molecule with a small gap was tried at other total moments. Other methods began from r²SCAN+rVV10's moments, and on a slab kept an open shell's total. The lowest state is given, and that search can miss a lower one. The values in HSE06-D3(BJ), rev-vdW-DF2 and RPBE are such single points on r²SCAN+rVV10's structures, and not those methods' own minima or saddles. RPBE has no dispersion term, so can put a state that dispersion binds, as it does a large adsorbed molecule, far too high. Short launches in RPBE start each run, seed its spins, and print the charges of r²SCAN+rVV10's orbitals, which they then hold still. Their energies and forces, of which VASP can warn, aren't used. HSE06's exact exchange is on VASP's coarser grid (PRECFOCK = Fast), which by an estimate puts about 1% of such cases off by 0.02 to 0.05 eV, or over 10% of a small value.", "search": "Paths were searched with the potential PET-MAD (PET-MAD-S 1.6, learned from r²SCAN without spin), with D3(BJ) added. From 1 choice of reacting atoms it relaxed 80 poses with the bonds half made, tried to climb from 16 of them to saddles, and drove the bonds from 26 other starts, and found 4 paths, repeats included. 2 of the lowest paths were then tried in DFT. The record gives one that runs downhill from the gas if there is one, and otherwise the lowest, preferring those without side reactions. Each saddle has a negative curvature in DFT, and was followed down on both sides. A lower path, or another reaction altogether, may exist. Any barrier between the gas and the path's start wasn't searched for in DFT. Beside those counts, a second search from 40 new starts, with another learned potential, offered DFT one further path. The path that is given came from it. The lowest product was also sought by a second search, from new starts.", "clusters": "A value “on a cluster” is the slab's in HSE06-D3(BJ), plus the named method's less HSE06-D3(BJ)'s on H9BCl3Ge4, which is cut from each structure around the reacting atoms, with H on its 7 cut bonds. A gas is its own cluster. Those runs are PySCF's, all-electron and scalar-relativistic (X2C), with density fitting and no counterpoise correction. The functionals are in x2c-TZVPPall with added diffuse functions, and the VV10 and rVV10 terms are evaluated on densities that were converged without them. Whatever the cluster leaves out, such as most of a molecule's binding by dispersion, stays the hybrid's. As a test of the cut, the change from r²SCAN+rVV10 to HSE06-D3(BJ) in the barrier differs by 0.02 eV between cluster and slab, or 2% of that value. In six steps of deposition, ωB97M-V's values on a cluster lay a mean 0.07 eV (6%) from its values on the whole slab in our DFT code, mostly binding more, and 0.19 eV (25%) for one adsorption.", "zero_point_terms": "They are harmonic, from the vibrations of 10 atoms at and around the reacting bonds, with all the others held. DFT's are from central differences of 0.03 Å, which soften the turning of an X–H, so that a free H₂'s or HF's reads up to about 200i cm⁻¹. "}, "known_errors": ["For five abstractions of H from silanes and germane by H or Br atoms in the gas, whose measured activation energies are 0.03 to 0.22 eV, r²SCAN+rVV10 and HSE06-D3(BJ) gave no barrier, and CCSD(T) on r²SCAN+rVV10's paths was 67% too low, so all missed our mark. These checks, and any counts of repeated searches, are from calculations in our DFT code, another code. The quickest 26 of 28 steps that were searched afresh in both codes had the same sort of outcome, though in one a search found only a part of the path. Their r²SCAN+rVV10 barriers and other energies differed by a mean 0.018 eV (under 2%), and by at most 0.05 eV but for two reaction energies (0.13 and 0.28 eV), whose searches probably found different products. The other 2 weren't compared.", "In a random 44 steps with a whole barrier, a harder search from another seed moved that by a mean 0.04 eV (3%), and lowered no highest saddle by over 0.05 eV, but in two it found only a barrier 0.3 or 0.5 eV (5 or 48%) higher. Of eight with a partial or stray path, it lowered one by 1.05 eV (75% of those barriers' mean). Of 11 with no barrier, it gave a saddle in one. ", "Energies are electronic ones, extrapolated to no smearing, with no zero-point, thermal or entropy terms and no spin–orbit coupling. They hold for this slab and coverage, and the slab's size wasn't varied for this case."], "doubts": ["Semilocal DFT spreads an unpaired electron too widely, which usually lowers a radical's barriers, and can remove them."], "reacting_bonds": {"mechanism_searched": "The reacting Ge atom takes Cl from the molecule, whose rest leaves as a radical.", "site_and_mechanism": "directly", "bonds_to_form": ["Ge49–Cl85"], "bonds_to_break": ["Cl85–B84"]}, "outcome": "One saddle was found on the path. The step's largest rise is from the path's start to the products apart. The path's end is barely a minimum, and would hardly last.", "values": [{"quantity": "barrier", "definition": "The energy of the saddle less that of the path's start.", "eV": {"r²SCAN+rVV10": 1.27, "HSE06-D3(BJ)": 1.36, "rev-vdW-DF2": 1.38, "RPBE": 1.48, "ωB97M-V on a cluster": 1.51}, "agreement": "The slab's 3 methods with dispersion span 0.11 eV, or 9% of r²SCAN+rVV10's value.", "zero_point_term_to_add_eV": {"r²SCAN+rVV10": -0.04}}, {"quantity": "saddle's energy from the gas", "definition": "The energy of the saddle less that of the reactants apart. It's negative where the saddle lies below the gas's level.", "eV": {"r²SCAN+rVV10": 0.95, "HSE06-D3(BJ)": 0.93, "rev-vdW-DF2": 1.06, "RPBE": 1.68, "ωB97M-V on a cluster": 1.12}, "agreement": "The slab's 3 methods with dispersion agree on the sign, and span 0.13 eV, or 14% of r²SCAN+rVV10's value. RPBE, without dispersion, has the same sign as r²SCAN+rVV10.", "zero_point_term_to_add_eV": {"r²SCAN+rVV10": -0.03}}, {"quantity": "reverse barrier", "definition": "The energy of the saddle less that of the path's end.", "eV": {"r²SCAN+rVV10": 0.01, "HSE06-D3(BJ)": 0.01, "rev-vdW-DF2": -0.01, "RPBE": 0.01, "ωB97M-V on a cluster": 0.04}, "agreement": "The slab's 3 methods with dispersion lie on both sides of zero, and span 0.02 eV.", "zero_point_term_to_add_eV": {"r²SCAN+rVV10": 0.0}}, {"quantity": "largest rise", "definition": "Each method's own largest rise from one state to a later one, between the reactants and the products, among the states that it calculated. In r²SCAN+rVV10 it's from the path's start to the products apart.", "eV": {"r²SCAN+rVV10": 1.54, "HSE06-D3(BJ)": 1.68, "rev-vdW-DF2": 1.68, "RPBE": 1.68, "ωB97M-V on a cluster": 1.77}, "agreement": "The slab's 3 methods with dispersion span 0.14 eV, or 9% of r²SCAN+rVV10's value.", "zero_point_term_to_add_eV": {"r²SCAN+rVV10": -0.05}}, {"quantity": "adsorption energy", "definition": "The energy of the path's start less that of the reactants apart. It's negative where the gas binds, before it reacts. Only places near the reacting sites were searched.", "eV": {"r²SCAN+rVV10": -0.32, "HSE06-D3(BJ)": -0.43, "rev-vdW-DF2": -0.32, "RPBE": 0.2, "ωB97M-V on a cluster": -0.39}, "agreement": "The slab's 3 methods with dispersion agree on the sign, and span 0.11 eV, or 34% of r²SCAN+rVV10's value. RPBE, without dispersion, has the opposite sign to r²SCAN+rVV10.", "zero_point_term_to_add_eV": {"r²SCAN+rVV10": 0.01}}, {"quantity": "reaction energy", "definition": "The energy of the products apart less that of the reactants apart. It's negative where the step releases energy. The surface after was relaxed from this path's end, and may not be in its lowest form.", "eV": {"r²SCAN+rVV10": 1.22, "HSE06-D3(BJ)": 1.25, "rev-vdW-DF2": 1.36, "RPBE": 1.51, "ωB97M-V on a cluster": 1.38}, "agreement": "The slab's 3 methods with dispersion agree on the sign, and span 0.14 eV, or 11% of r²SCAN+rVV10's value. RPBE, without dispersion, has the same sign as r²SCAN+rVV10.", "zero_point_term_to_add_eV": {"r²SCAN+rVV10": -0.05}}, {"quantity": "reaction energy before anything leaves", "definition": "The energy of the path's end less that of the reactants apart.", "eV": {"r²SCAN+rVV10": 0.94, "HSE06-D3(BJ)": 0.92, "rev-vdW-DF2": 1.07, "RPBE": 1.67, "ωB97M-V on a cluster": 1.09}, "agreement": "The slab's 3 methods with dispersion agree on the sign, and span 0.15 eV, or 16% of r²SCAN+rVV10's value. RPBE, without dispersion, has the same sign as r²SCAN+rVV10.", "zero_point_term_to_add_eV": {"r²SCAN+rVV10": -0.03}}, {"quantity": "desorption energy of what leaves", "definition": "The energy of the products apart less that of the path's end. It includes the surface's relaxation afterwards, and no barrier to it was searched for.", "eV": {"r²SCAN+rVV10": 0.28, "HSE06-D3(BJ)": 0.33, "rev-vdW-DF2": 0.28, "RPBE": -0.16, "ωB97M-V on a cluster": 0.29}, "agreement": "The slab's 3 methods with dispersion agree on the sign, and span 0.05 eV, or 18% of r²SCAN+rVV10's value. RPBE, without dispersion, has the opposite sign to r²SCAN+rVV10.", "zero_point_term_to_add_eV": {"r²SCAN+rVV10": -0.02}}], "rate_constants": {"about": "log₁₀ of rates in s⁻¹ over one saddle at one site, by harmonic transition-state theory. Each takes its method's energies, and r²SCAN+rVV10's quantum vibrations of the atoms that the zero-point terms cover, with those under 50 cm⁻¹ raised to that. The spread is that of the methods with dispersion. It isn't the whole error, since tunnelling, other paths, anharmonic motion and the other atoms' entropy are left out. None is given where a barrier is too low for the theory, or from a molecule that the method binds by under 3kT. They haven't been checked against measurements, and aren't rates of growth or etching.", "tables": [{"of": "From the gas over the saddle. It's for a free site and an ideal gas at 1 Torr, and holds while adsorbed molecules mostly desorb again. None is given where they would mostly fill the site. The products lie above this saddle, so the whole step can be far slower.", "rates": [{"celsius": 25, "log10_per_second": {"r²SCAN+rVV10": -14.4, "HSE06-D3(BJ)": -14.1, "rev-vdW-DF2": -16.3, "RPBE": -26.8, "ωB97M-V on a cluster": -17.4}, "spread_in_decades": 3.3}, {"celsius": 250, "log10_per_second": {"r²SCAN+rVV10": -7.2, "HSE06-D3(BJ)": -7.0, "rev-vdW-DF2": -8.3, "RPBE": -14.3, "ωB97M-V on a cluster": -8.9}, "spread_in_decades": 1.9}, {"celsius": 600, "log10_per_second": {"r²SCAN+rVV10": -3.1, "HSE06-D3(BJ)": -3.0, "rev-vdW-DF2": -3.8, "RPBE": -7.4, "ωB97M-V on a cluster": -4.1}, "spread_in_decades": 1.1}]}, {"of": "From the path's start over the saddle. The molecule can desorb instead, so this doesn't rank gases by how readily they react. The products lie above this saddle, so the whole step can be far slower.", "rates": [{"celsius": 25, "log10_per_second": {"r²SCAN+rVV10": -8.3, "HSE06-D3(BJ)": -9.8, "rev-vdW-DF2": -10.2, "RPBE": null, "ωB97M-V on a cluster": -12.4}, "spread_in_decades": 4.1}, {"celsius": 250, "log10_per_second": {"r²SCAN+rVV10": 0.8, "HSE06-D3(BJ)": -0.1, "rev-vdW-DF2": -0.3, "RPBE": null, "ωB97M-V on a cluster": -1.6}, "spread_in_decades": 2.4}, {"celsius": 600, "log10_per_second": {"r²SCAN+rVV10": 5.6, "HSE06-D3(BJ)": 5.1, "rev-vdW-DF2": 5.0, "RPBE": null, "ωB97M-V on a cluster": 4.2}, "spread_in_decades": 1.4}]}, {"of": "Backwards from the path's end over the saddle. The molecule can desorb instead, so this doesn't rank gases by how readily they react.", "rates": [{"celsius": 25, "log10_per_second": {"r²SCAN+rVV10": null, "HSE06-D3(BJ)": null, "rev-vdW-DF2": null, "RPBE": null, "ωB97M-V on a cluster": 11.6}}, {"celsius": 250, "log10_per_second": {"r²SCAN+rVV10": null, "HSE06-D3(BJ)": null, "rev-vdW-DF2": null, "RPBE": null, "ωB97M-V on a cluster": 11.8}}, {"celsius": 600, "log10_per_second": {"r²SCAN+rVV10": null, "HSE06-D3(BJ)": null, "rev-vdW-DF2": null, "RPBE": null, "ωB97M-V on a cluster": 12.0}}]}]}, "notes": ["Where two minima follow each other on the path, the saddle between them wasn't located. They can differ in conformation or in bonding.", "A separate search over sites and conformers found no product of this equation alone that lies more than 0.05 eV below this path's."], "states": {"about": "All of these are r²SCAN+rVV10's, unless a key names another method. An atom's number is its place in the cell, and a bonded neighbour is any atom within about 1.3 times the sum of the covalent radii, which at a saddle can be a mere contact. Energies count from the surface before the step, with any arriving gas far away. An imaginary wavenumber is from DFT's curvature along a direction that the optimiser's model gave, so its size is roughly a lower limit. Stiff vibrations are the harmonic ones above 1300 cm⁻¹, of the atoms around the reacting bonds alone. An atom's moment is that within its Voronoi cell. A slab's gap and edges are those of the whole thin slab at its k-points, surface states and underside included, so they aren't the material's own. Those points omit Γ, so they can overstate even the slab's gap, and serve only to compare states. Where a molecule has no bound empty level, its LUMO is a state of its box. The dipole is the whole cell's, and is positive where its positive end is on top. Bader's charges are left out where their basins were doubtful, and on a slab with covalent bonds between like atoms, where their signs can mislead. Hirshfeld's are on another scale, and are usually several times smaller. ", "in_order": [{"state": "the surface before the step", "is": "a minimum", "stiff_vibrations_per_cm": [2063, 2066], "bonded_neighbours_Å": {"Ge49": "Ge57 2.43, Ge55 2.43, Ge45 2.44"}, "hirshfeld_charges_e": {"Ge49": 0.01}, "moments_muB": {"cell": 1.0, "Ge49": 0.57}, "gap_eV": {"r²SCAN+rVV10": 0.81, "HSE06-D3(BJ)": 1.14}, "band_edges_from_the_vacuum_eV": {"r²SCAN+rVV10": {"highest_filled": -4.88, "lowest_empty": -4.07}, "HSE06-D3(BJ)": {"highest_filled": -5.04, "lowest_empty": -3.9}}, "dipole_e_Å": -0.03}, {"state": "the arriving gas", "is": "a molecule of BCl₃", "lengths_Å": {"Cl85–B84": 1.74}, "bonded_neighbours_Å": {"B84": "Cl85 1.74, Cl86 1.74, Cl87 1.74", "Cl85": "B84 1.74"}, "hirshfeld_charges_e": {"B84": 0.16, "Cl85": -0.05}, "homo_lumo_gap_eV": {"r²SCAN+rVV10": 5.67, "HSE06-D3(BJ)": 6.54}}, {"state": "the path's start", "is": "a minimum", "energy_eV": -0.32, "lengths_Å": {"Ge49–Cl85": 3.94, "Cl85–B84": 1.74}, "stiff_vibrations_per_cm": [2070, 2073], "bonded_neighbours_Å": {"Ge49": "Ge55 2.43, Ge57 2.43, Ge45 2.44", "B84": "Cl86 1.74, Cl87 1.74, Cl85 1.74", "Cl85": "B84 1.74"}, "hirshfeld_charges_e": {"Ge49": 0.0, "B84": 0.15, "Cl85": -0.03}, "moments_muB": {"cell": 1.0, "Ge49": 0.53}, "gap_eV": {"r²SCAN+rVV10": 0.74, "HSE06-D3(BJ)": 1.07}, "dipole_e_Å": -0.06}, {"state": "intermediate 1", "is": "a minimum", "energy_eV": -0.32, "lengths_Å": {"Ge49–Cl85": 4.1, "Cl85–B84": 1.74}}, {"state": "the saddle", "is": "a saddle", "energy_eV": 0.95, "lengths_Å": {"Ge49–Cl85": 2.24, "Cl85–B84": 2.58}, "angles_deg": {"B84–Cl85–Ge49": 111}, "stiff_vibrations_per_cm": [2088, 2091], "bonded_neighbours_Å": {"Ge49": "Cl85 2.24, Ge55 2.44, Ge57 2.44, Ge45 2.45", "B84": "Cl86 1.74, Cl87 1.74", "Cl85": "Ge49 2.24"}, "hirshfeld_charges_e": {"Ge49": 0.1, "B84": 0.06, "Cl85": -0.08}, "moments_muB": {"cell": 1.0, "B84": 0.78}, "gap_eV": {"r²SCAN+rVV10": 1.73, "HSE06-D3(BJ)": 2.33}, "dipole_e_Å": -0.39}, {"state": "the path's end", "is": "a minimum", "energy_eV": 0.94, "lengths_Å": {"Ge49–Cl85": 2.22, "Cl85–B84": 2.9}, "stiff_vibrations_per_cm": [2085, 2089], "bonded_neighbours_Å": {"Ge49": "Cl85 2.22, Ge55 2.44, Ge57 2.44, Ge45 2.45", "B84": "Cl86 1.73, Cl87 1.73", "Cl85": "Ge49 2.22"}, "hirshfeld_charges_e": {"Ge49": 0.1, "B84": 0.07, "Cl85": -0.11}, "moments_muB": {"cell": 1.0, "B84": 0.8}, "gap_eV": {"r²SCAN+rVV10": 2.07, "HSE06-D3(BJ)": 2.46}, "dipole_e_Å": -0.29}, {"state": "the surface after the step", "is": "a minimum", "lengths_Å": {"Ge49–Cl85": 2.21}, "stiff_vibrations_per_cm": [2070, 2076], "bonded_neighbours_Å": {"Ge49": "Cl85 2.21, Ge57 2.43, Ge55 2.43, Ge45 2.44", "Cl85": "Ge49 2.21"}, "hirshfeld_charges_e": {"Ge49": 0.1, "Cl85": -0.14}, "gap_eV": {"r²SCAN+rVV10": 2.13, "HSE06-D3(BJ)": 2.47}, "band_edges_from_the_vacuum_eV": {"r²SCAN+rVV10": {"highest_filled": -5.2, "lowest_empty": -3.07}, "HSE06-D3(BJ)": {"highest_filled": -5.38, "lowest_empty": -2.91}}, "dipole_e_Å": -0.18}, {"state": "the leaving gas", "is": "a molecule of BCl₂", "bonded_neighbours_Å": {"B84": "Cl86 1.72, Cl87 1.72"}, "hirshfeld_charges_e": {"B84": 0.09}, "moments_muB": {"molecule": 1.0, "B84": 0.82}, "homo_lumo_gap_eV": {"r²SCAN+rVV10": 2.81, "HSE06-D3(BJ)": 3.63}}]}, "structures": {"about": "Positions in Å of the reacting groups and the atoms that hold them, with the vacuum along +z. The minima and saddles are r²SCAN+rVV10's. The slab is periodic in its plane, so two bonded atoms may be printed a cell apart.", "the path's start": "Ge45 6.00 0.01 13.26; Ge49 6.00 1.42 15.25; Ge55 4.00 2.80 15.23; Ge57 8.00 2.81 15.23; B84 5.87 1.01 18.68; Cl85 4.26 0.34 18.63; Cl86 7.25 -0.04 18.68; Cl87 6.09 2.73 18.84", "the saddle": "Ge45 6.00 -0.02 13.23; Ge49 6.00 1.51 15.14; Ge55 3.96 2.84 15.21; Ge57 8.04 2.83 15.23; B84 6.76 1.57 19.04; Cl85 5.98 0.23 16.98; Cl86 8.50 1.45 18.95; Cl87 5.90 3.08 18.88", "the path's end": "Ge45 6.00 -0.02 13.23; Ge49 5.99 1.50 15.14; Ge55 3.96 2.84 15.20; Ge57 8.03 2.84 15.22; B84 6.80 1.85 19.19; Cl85 5.97 0.21 16.95; Cl86 8.52 1.72 19.02; Cl87 5.90 3.29 18.86"}, "run_times": ["search for the step's paths with the learned potential PET-MAD and D3(BJ) (87 atoms): 3,055 s on 16 vCPUs (Intel Xeon).", "starts for a second search with the learned potential PET-MAD and D3(BJ) (87 atoms): 200 s on 8 vCPUs (Intel Xeon).", "searches for saddles and their ends with a learned potential, and not DFT (87 atoms): 15 s on one shared H100.", "single points on a second search's paths with the learned potential PET-MAD and D3(BJ) (87 atoms): 45 s on 4 vCPUs (AMD EPYC).", "search for the lowest product with the learned potential PET-MAD and D3(BJ) (87 atoms): 105 s on 16 vCPUs (AMD EPYC).", "first guesses at the step's saddles with the learned potential PET-MAD and D3(BJ) (87 atoms): 271 s on 16 vCPUs (AMD EPYC).", "relaxations with a learned potential, and not DFT (84 atoms): 23 s on one shared H100.", "checks of the proposed structures with the learned potential PET-MAD and D3(BJ) (87 atoms): 25 s on 8 vCPUs (Intel Xeon).", "single points of a molecule or a capped cluster in HSE06-D3(BJ), ωB97M-V, r²SCAN+rVV10, in a triple-zeta basis, in PySCF, 4 runs (3 to 14 atoms): 24 to 243 s each on 8 vCPUs (AMD EPYC).", "single points of a molecule or a capped cluster in HSE06-D3(BJ), ωB97M-V, r²SCAN+rVV10, in a triple-zeta basis, in PySCF, 3 runs (17 atoms): 343 to 376 s each on 16 vCPUs (AMD EPYC, Intel Xeon)."]}